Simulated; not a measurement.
{"formula": "RhSb2", "space_group": "P2_1/c", "property": "refractive index and optical absorption", "method": {"name": "r²SCAN with spin–orbit coupling, by independent particles, with the shift that would give HSE06's gap without the coupling, and without excitons, local fields or phonons", "program": "dft", "known_error": "In our tests it missed 15 measured gaps of compounds of Tl, Pb or Bi by 0.4 eV on average, mostly too low, and eight refractive indices were 4% too high."}, "notes": ["Each transition is smeared by 0.1 eV, which limits how well an onset is placed.", "The onsets share the error of HSE06's gap. In our tests on 13 compounds of Ru, Rh or Os without moments, to which it gave under 2.3 eV, HSE06's gap was always wider than the measured one, by 0.35 eV on average."], "caution": "The crystal's structure or ground state is in some doubt; see the notes after the results.", "values": {"refractive_index_at_long_wavelengths": 5.3, "electronic_permittivity": 28.1, "refractive_index_at_589_nm": 5.07, "refractive_index_at_589_nm_by_polarisation": {"at 46° from a": 4.79, "along b": 5.18, "at 19° from c": 5.28}, "birefringence_at_long_wavelengths": 0.208, "birefringence_at_589_nm": 0.485, "abbe_number": null, "onset_of_direct_absorption_at_1_per_μm_eV": 0.65, "onset_above_band_gap_eV": 0.52, "onset_of_direct_absorption_at_10_per_μm_eV": 0.93, "direct_absorption_at_589_nm_per_μm": 45, "efficiency_of_an_ideal_solar_cell_0.5_μm_thick_by_direct_absorption_percent": 0.3}, "structure": {"cell": {"a": 6.661, "b": 6.606, "c": 6.738, "beta": 116.21}, "sites": [["Rh", "4e", 0.2288, -0.0001, 0.2133], ["Sb", "4e", 0.1552, 0.1378, 0.8252], ["Sb", "4e", 0.349, 0.6357, 0.1274]], "relaxed_in": "r²SCAN", "starting_structure": "a measured one from the Crystallography Open Database"}, "ground_state": {"method": "r²SCAN", "program": "dft", "energy_above_hull_meV_per_atom": 0, "magnetic_order": "none"}, "notes_on_the_results": {"notes": ["Every transition is moved up by 0.10 eV, which without the coupling would make the least direct gap 0.27 eV, as in HSE06. The coupling widens r²SCAN's least direct gap by 0.01 eV, to 0.18 eV, which the shift makes 0.28 eV. It widens r²SCAN's band gap by 0.02 eV, and the same change turns the 0.12 eV in HSE06 into 0.13 eV.", "Direct absorption that is under 1 per μm, but can still matter in a thick piece, begins at the least direct gap of 0.28 eV.", "The polarisations' onsets lie close together: their spread, from where one reaches 1 per μm to where all do, is 0.06 eV.", "Up to 7 eV, the mean ε₂, smoothed, has peaks of 21 at 1.2 eV and 28 at 2.6 eV.", "Light of 589 nm lies above the direct gap, so the index there is the real part of a complex one, which we haven't tested and which can change fast with the wavelength. The mean index doesn't rise from 656 nm to 486, where it is 4.95 and 4.85, so it has no Abbe number.", "Sunlight (AM1.5G) offers 69.0 mA/cm² above the band gap of 0.13 eV, of which a film 500 nm thick on a mirror, with no reflection at its front, absorbs 62.3 by direct transitions. With only the radiative loss of a perfect absorber with that gap, a film's efficiency would be 0.3%.", "Without the coupling, by the same functional and shift, absorption would reach 1 per μm at 0.65 eV, which is 0.53 eV above its band gap of 0.12 eV; the spread between polarisations would be 0.10 eV; at 589 nm the absorption would be 43 per μm and the index 5.11; a film's efficiency would be 0.2%.", "The remaining notes are on the crystal's structure and ground state.", "In r²SCAN, a gap as narrow as this crystal's is often half the real one, or less."]}, "run_times": {"this_property": ["r²SCAN single point, 2 runs (12 atoms): 11 s (32 k-points) and 26 s (144 k-points) on 4 vCPUs (AMD EPYC).", "r²SCAN single point with band energies, 2 runs (12 atoms, 96 k-points): 9 s (bands at 56 k-points) and 18 s (bands at 155 k-points) on 16 vCPUs (AMD EPYC).", "r²SCAN single point with band energies, 2 runs (12 atoms, 96 k-points): 18 s (bands at 16 k-points) and 20 s (bands at 20 k-points) on 4 vCPUs (AMD EPYC).", "HSE06 single point with band energies, 3 runs (12 atoms, 64 k-points): from 39 s (bands at 5 k-points) to 50 s (bands at 7 k-points) on 16 vCPUs (AMD EPYC), summing to 2.2 min.", "r²SCAN+SOC single point with band energies (12 atoms, 60 k-points, with a search for the band edges over many further k-points): 29 s on 16 vCPUs (AMD EPYC).", "r²SCAN+SOC ground state and band symmetries (12 atoms, 4×4×4 k-mesh): 90 s on 16 vCPUs (AMD EPYC).", "r²SCAN+SOC single point with independent-particle optics (12 atoms, 126 k-points, 1,008-point k-mesh for the optics, 142 empty bands): 23 min on 32 vCPUs (AMD EPYC).", "r²SCAN single point with independent-particle optics (12 atoms, 126 k-points, 1,008-point k-mesh for the optics, 71 empty bands): 2.4 min on 16 vCPUs (AMD EPYC).", "r²SCAN single point with independent-particle optics (12 atoms, 120 k-points, 71 empty bands): 24 min on 4 vCPUs (AMD EPYC).", "Together these used 16 vCPU-hours."]}}